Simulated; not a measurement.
{"formula": "WMo3Se2S6", "space_group": "P-6m2", "property": "point defect", "of": {"defect": "S vacancy", "site": ["S", "2g", 0, 0, 0.3072]}, "method": {"name": "r²SCAN+rVV10 supercell at one k-point, searched from several starting structures in PBEsol, corrected for its size, and set against HSE06's band edges", "program": "VASP 6.6.1, with our DFT code for the band edges and the permittivity, and pydefect 0.10.1 for the correction", "known_error": "Seven anion vacancies' levels were 0.6 eV from measured ones on average; formation energies were 0.5 eV off for Schottky and Frenkel pairs, nearly all in halides, and a like calculation of neutral oxygen vacancies was 0.8 eV off."}, "caution": "Some of these results are doubtful; see the notes after them.", "values": {"host_band_gap_eV": 1.17, "stable_charges": [0, -1, -2], "transition_levels": [{"charges": "0/-1", "above_valence_band_eV": 0.85, "below_conduction_band_eV": 0.32}, {"charges": "-1/-2", "above_valence_band_eV": 1.0, "below_conduction_band_eV": 0.17}], "formation_energy_with_fermi_level_at_valence_band_top_eV": {"0": 1.8, "-1": 2.65, "-2": 3.65}, "formation_energy_with_fermi_level_in_mid_gap_eV": 1.8, "growth_for_these_energies": {"favours_the_defect": "most", "chemical_potentials_from_elements_at_0_K_eV": {"S": -1.38}, "in_equilibrium_with": ["the phases into which the crystal would decompose, in its place", "elemental W", "solid WS₂ from the Materials Project"]}, "opposite_growth": {"chemical_potentials_from_elements_at_0_K_eV": {"S": -0.35}, "in_equilibrium_with": ["the phases into which the crystal would decompose, in its place", "elemental Se", "solid MoS₂ from the Materials Project", "solid Mo₃Se₄S₂ from our own calculations"], "adds_to_formation_energy_eV": 1.02}, "unpaired_electrons": {"0": 0, "-1": 1, "-2": 0}, "capture_of_a_carrier": {"charge_before": -1, "captures": "hole", "zero_phonon_line_eV": 0.85, "relaxation_energy_eV": 0.06, "mean_phonon_energy_meV": null, "huang_rhys_factor": null, "classical_barrier_to_nonradiative_capture_eV": null, "emission_peak_if_radiative_eV": 0.78, "emission_width_at_300_K_eV": 0.14}}, "structure": {"cell": {"a": 3.203, "c": 25.239}, "sites": [["W", "1a", 0, 0, 0], ["Mo", "1b", 0, 0, 0.5], ["Mo", "2h", "1/3", "2/3", 0.2459], ["Se", "2h", "1/3", "2/3", 0.4329], ["S", "2g", 0, 0, 0.1846], ["S", "2g", 0, 0, 0.3072], ["S", "2h", "1/3", "2/3", 0.0615]], "relaxed_in": "r²SCAN+rVV10", "starting_structure": "a calculated one from the Alexandria database"}, "ground_state": {"method": "r²SCAN+rVV10", "program": "our DFT code", "energy_above_hull_meV_per_atom": 10, "magnetic_order": "none"}, "notes_on_the_results": {"notes": ["Charges from +2 to −2 were calculated, in a supercell of 108 atoms whose images lie 9.6 Å apart. There, at one mean-value k-point, away from Γ, VASP relaxed eleven defect structures with PBEsol, and then, with r²SCAN+rVV10, the best at each charge that the defect held. A relaxation stops, often at its first step in the second functional, once it is predicted to gain under 4 meV more in the first or 8 meV in the second, and that gain is counted. One that runs out of steps may have up to 50 meV left. The size correction (after Kumagai and Oba) uses a static permittivity taken as 6.0 to 15.0 by axis. In our DFT code's perturbation theory with r²SCAN a polar vibration is too near zero in frequency to fix the permittivity, and that vibration is taken as real and very soft. Of three sites it is on the one that is lowest at a charge of +2, by 0.03 and 0.29 eV in PBEsol. Its other charges were started only there, and on another site its levels may differ.", "Aligned by the mean electrostatic potential, HSE06's valence-band top lies 0.25 eV below r²SCAN+rVV10's, and its conduction-band bottom 0.07 eV above r²SCAN+rVV10's, whose gap is 0.84 eV with the supercell's settings. These values leave out spin–orbit coupling, which hardly changes the ground state's gap. Unless it is said below, a deep level stays put while those edges move, so its depth changes by that edge's shift.", "At a charge of −2 the electron has a wide orbital made of the band's own states, so that electron's energy is counted from the conduction-band bottom, and moves with it from r²SCAN to HSE06.", "At a charge of 0, its 3 nearest Mo (at first 2.41 Å away) move about 0.05 Å inwards. At a charge of −1, with one unpaired electron and 53% of the atoms' spin on one Mo, its 3 nearest Mo (at first 2.41 Å away) move by under 0.05 Å on average. At a charge of −2, its 3 nearest Mo (at first 2.41 Å away) move by under 0.05 Å on average.", "These energies put the crystal 10 meV per atom above its competing phases of other formulas, which is within the functional's error, so it is taken as level with them, which narrows the chemical potentials' range or fixes them.", "At a charge of −1 the defect can capture a hole from the valence-band top, which frees 0.85 eV. The atoms then move, by 1.1 amu^½ Å in mass-weighted distance, and give 0.06 eV to phonons, so the emission peaks at 0.78 eV. They relax too little within the cell for the phonons' energy to be told from noise, but by a classical estimate the band is 0.14 eV wide at half its height at 300 K. As it came, that energy is 29 meV, for a Huang–Rhys factor of 2.2, which is only for information. The two states' parabolas cross 2.4 eV up, which is the classical barrier to capture without light. Any error in HSE06's gap passes into these energies. With so little relaxation the barrier can't be told from noise either. In our tests in GaN, this method's emission peaks were 0.15 to 0.9 eV too low.", "That near the conduction-band bottom, and at so high a charge, (−1/−2) may not lie in the gap at all, given the error of the correction for the cell's size.", "The charge −1 is stable by only 0.08 eV, which is within this method's error, so it may not be stable at all.", "The remaining notes are on the crystal's structure and ground state.", "The crystal's relaxation began in space group P3m1 with 12 atoms in the primitive cell, and ended within 0.03 Å of the higher symmetry of space group P-6m2.", "At its size, the gap in r²SCAN+rVV10 is typically 20 to 40% too narrow, by our tests, and can be under half the real one."]}, "run_times": {"this_property": ["Our DFT code, r²SCAN single point, 2 runs (12 atoms): 10 s (49 k-points) and 20 s (288 k-points) on 4 vCPUs (AMD EPYC).", "Our DFT code, r²SCAN single point with band energies (12 atoms, 200 k-points, bands at 91 k-points): 13 s on 16 vCPUs (AMD EPYC).", "Our DFT code, r²SCAN single point with band energies (12 atoms, 200 k-points, bands at 13 k-points): 20 s on 4 vCPUs (AMD EPYC).", "Our DFT code, HSE06 single point with band energies (12 atoms, 162 k-points, bands at 2 k-points): 3.8 min on 16 vCPUs (AMD EPYC).", "Our DFT code, HSE06 single point (12 atoms, 162 k-points): 1.7 min on 16 vCPUs (AMD EPYC).", "Our DFT code, r²SCAN single point with band energies (12 atoms, 162 k-points, bands at 4 k-points): 11 s on 4 vCPUs (AMD EPYC).", "Our DFT code, r²SCAN DFPT Γ-point phonons, permittivity and Born charges with their ground state (12 atoms, 200 k-points, further k-points of its own for the field's response): 63 s on 16 vCPUs (AMD EPYC).", "pydefect, finite-size charge corrections, 12 runs: 2 to 3 s each on 4 vCPUs (Intel Xeon), summing to 27 s.", "Its runs, timed or not, include those on the perfect crystal, and any on an element, but not those behind its hull of competing phases."]}}